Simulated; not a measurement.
{"formula": "Mg4FeRh5", "space_group": "P4/mmm", "property": "plasma frequency and Fermi velocity", "method": {"name": "r²SCAN", "program": "The DFT code and BoltzTraP2 26.3.1", "known_error": "In our tests on 28 metals, its plasma frequencies missed the measured ones by 13% in the median and were mostly too high, most of all in the magnets Fe and FeSn, at 1.7 and 2.6 times the measured."}, "notes": ["BoltzTraP2 interpolated the bands from 366 irreducible k-points. The sums over the Fermi surface are at 300 K, without spin–orbit coupling. The plasma frequency is Drude's, unscreened. All electrons are taken to have one mean free path λ, which isn't calculated. Correlations that make electrons heavier are left out.", "These are the figures of the magnetic order that is given, and can change much with that order.", "The remaining notes are on the crystal's structure and ground state.", "r²SCAN puts the magnetic metals Cr, Fe and Co too low in energy beside many of their compounds, so one that has been made can seem unstable, most of all where that element is among its competing phases.", "r²SCAN can give a metal moments that are too large, or that the real one lacks, and can choose the wrong order."], "values": {"plasma_frequency_eV": 5.78, "rms_fermi_velocity_1e5_m_per_s": 7.29, "resistivity_times_mean_free_path_1e-16_ohm_m2": 11.0, "lowest_plasma_frequency_eV": 4.08, "highest_plasma_frequency_eV": 6.47, "resistivity_times_mean_free_path_along_best_axis_1e-16_ohm_m2": 8.66, "resistivity_times_mean_free_path_along_worst_axis_1e-16_ohm_m2": 23.2, "spin_polarisation_of_current_percent": 12}, "structure": {"cell": {"a": 3.065, "c": 15.384}, "sites": [["Mg", "2g", 0, 0, 0.1975], ["Mg", "2g", 0, 0, 0.3987], ["Fe", "1a", 0, 0, 0], ["Rh", "1d", 0.5, 0.5, 0.5], ["Rh", "2h", 0.5, 0.5, 0.0921], ["Rh", "2h", 0.5, 0.5, 0.2972]], "relaxed_in": "r²SCAN", "starting_structure": "a calculated one from the Alexandria database"}, "ground_state": {"method": "r²SCAN", "program": "dft", "energy_above_hull_meV_per_atom": 3, "magnetic_order": "ferromagnetic"}, "notes_on_the_results": {"notes": ["The plasma frequency is 6.47 eV in the ab plane and 4.08 along c, with a root mean square of 5.78.", "The resistivity times λ is 8.66 × 10⁻¹⁶ Ω m² in the ab plane and 23.2 along c, with a harmonic mean of 11.0.", "The mean plasma frequency is 4.34 eV for the majority spin and 3.83 eV for the minority spin, which add in squares. In these sums the two spins have 0.18 and 0.17 states per eV and atom, with root-mean-square velocities of 7.59 and 6.95 × 10⁵ m/s. With one relaxation time, the current's spin polarisation is 12%, in favour of the majority spin."]}, "run_times": {"this_property": ["r²SCAN single point with band energies, 5 runs (10 atoms, 1,024 k-points, spin-polarised): from 18 s (bands at 63 k-points) to 36 s (bands at 366 k-points) on 16 vCPUs (AMD EPYC), summing to 2.5 min.", "BoltzTraP2, band interpolation and Boltzmann transport, 3 runs (10 atoms): from 24 s (23 bands, 63 irreducible k-points) to 28 s (24 bands, 144 irreducible k-points) on 4 vCPUs (AMD EPYC), summing to 77 s.", "Together these used 45 vCPU-minutes."]}}